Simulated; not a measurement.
{"formula": "MgInGaSe4", "space_group": "I-4", "property": "electric field gradients and quadrupole couplings", "method": {"name": "r²SCAN+rVV10", "program": "dft", "known_error": "In our tests on 74 crystals, 83 quadrupole couplings of various elements lay typically 10% from the measured ones, and within 25% four times in five, though small ones can be far off."}, "notes": ["The gradients are for atoms at rest. Vzz is the tensor's principal value of largest size. A coupling is the size of eQVzz/h, for the isotope's tabulated quadrupole moment Q (Stone, IAEA, INDC(NDS)-0833, 2021).", "Spin–orbit coupling is left out, which can move the gradients at and beside In. In our tests it moved some heavy elements' by next to nothing, and Bi's in Bi₂Se₃ by over half.", "The remaining notes are on the crystal's structure and ground state.", "The gap in r²SCAN+rVV10 is typically 20 to 30% too narrow, by our tests."], "structure": {"cell": {"a": 5.708, "c": 11.333}, "sites": [["Mg", "2a", 0, 0, 0], ["In", "2c", 0, 0.5, 0.25], ["Ga", "2b", 0, 0, 0.5], ["Se", "8g", 0.2142, 0.2604, 0.629]], "relaxed_in": "r²SCAN+rVV10", "starting_structure": "a calculated one, made by putting other elements into a structure from the Materials Project or the Crystallography Open Database and relaxing it with the learned potential PET-OMat"}, "values": {"sites": {"Mg": {"Vzz_1e21_V_per_m2": 0.43, "asymmetry": 0.0, "isotope": "25Mg", "quadrupole_coupling_size_MHz": 2.05, "highest_NQR_line_MHz": 0.614}, "In": {"Vzz_1e21_V_per_m2": 0.45, "asymmetry": 0.0, "isotope": "115In", "quadrupole_coupling_size_MHz": 8.38, "highest_NQR_line_MHz": 1.4}, "Ga": {"Vzz_1e21_V_per_m2": -0.32, "asymmetry": 0.0, "Vzz_axis": "along c", "isotope": "69Ga", "quadrupole_coupling_size_MHz": 1.33, "highest_NQR_line_MHz": 0.664}, "Se": {"Vzz_1e21_V_per_m2": -20.4, "asymmetry": 0.71}}}, "ground_state": {"method": "r²SCAN+rVV10", "program": "dft", "energy_above_hull_meV_per_atom": 6, "magnetic_order": "none"}, "notes_on_the_results": {"notes": ["By Löwdin's projections, Ga's p orbital along the axis of Vzz holds 0.57 electrons, and the two across it 0.59 each on average. These counts move charge from anions to cations, so they compare only between sites with like neighbours, and to about 0.03 electron. In our tests an imbalance of under 0.2 electron followed the gradient poorly."]}, "run_times": {"this_property": ["r²SCAN+rVV10 single point with electric field gradients (7 atoms, 200 k-points): 25 s on 4 vCPUs (AMD EPYC).", "r²SCAN+rVV10 single point (7 atoms, 200 k-points): 28 s on 4 vCPUs (AMD EPYC).", "Together these used 3.5 vCPU-minutes."]}}